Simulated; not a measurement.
{"formula": "La6Mg5Bi", "space_group": "Cmmm", "property": "electric field gradients and quadrupole couplings", "method": {"name": "r²SCAN", "program": "our DFT code", "known_error": "In our tests on 74 crystals, 83 quadrupole couplings of various elements lay typically 10% from the measured ones, and within 25% four times in five, though small ones can be far off."}, "notes": ["The gradients are for atoms at rest. Vzz is the tensor's principal value of largest size. A coupling is the size of eQVzz/h, for the isotope's tabulated quadrupole moment Q (Stone, IAEA, INDC(NDS)-0833, 2021, and for Bi arXiv:2503.19488). A site's number counts its element's sites in the structure's order. The gradients are calculated with harder PAW data than usual, which can change the gradients at elements other than Bi by about a tenth.", "Spin–orbit coupling is left out, which can move the gradients at and beside Bi. In our tests it moved some heavy elements' by next to nothing, and Bi's in Bi₂Se₃ by over half."], "values": {"sites": {"La1": {"Vzz_1e21_V_per_m2": -1.31, "asymmetry": 0.61, "isotope": "139La", "quadrupole_coupling_size_MHz": 6.5, "highest_NQR_line_MHz": 1.34}, "La2": {"Vzz_1e21_V_per_m2": 2.83, "asymmetry": 0.45, "isotope": "139La", "quadrupole_coupling_size_MHz": 14.1, "highest_NQR_line_MHz": 2.96}, "Mg1": {"Vzz_1e21_V_per_m2": 1.3, "asymmetry": 0.4, "isotope": "25Mg", "quadrupole_coupling_size_MHz": 6.27, "highest_NQR_line_MHz": 1.83}, "Mg2": {"Vzz_1e21_V_per_m2": -0.49, "asymmetry": 0.47, "isotope": "25Mg", "quadrupole_coupling_size_MHz": 2.35, "highest_NQR_line_MHz": 0.677}, "Mg3": {"Vzz_1e21_V_per_m2": -0.48, "asymmetry": 0.68, "isotope": "25Mg", "quadrupole_coupling_size_MHz": 2.3, "highest_NQR_line_MHz": 0.643}, "Bi": {"Vzz_1e21_V_per_m2": -11.2, "asymmetry": 0.46, "Vzz_axis": "along a", "isotope": "209Bi", "quadrupole_coupling_size_MHz": 114, "highest_NQR_line_MHz": 18.7}}}, "structure": {"cell": {"a": 5.666, "b": 17.094, "c": 7.846}, "sites": [["La", "4k", 0, 0, 0.2533], ["La", "8n", 0, 0.3333, 0.2422], ["Mg", "2b", 0.5, 0, 0], ["Mg", "4i", 0, 0.1636, 0], ["Mg", "4j", 0, 0.1776, 0.5], ["Bi", "2c", 0.5, 0, 0.5]], "relaxed_in": "r²SCAN", "starting_structure": "a calculated one from the Alexandria database"}, "ground_state": {"method": "r²SCAN", "program": "our DFT code", "energy_above_hull_meV_per_atom": 51, "magnetic_order": "none"}, "repeats": [{"of": "a calculation of field gradients", "report": ["Electric field gradients at Bi, by VASP in r²SCAN, for the crystal at rest. Vzz is the tensor's principal value of largest size, in 10²¹ V/m², and η its asymmetry. C_Q is the size of eQVzz/h, for ²⁰⁹Bi, which has spin 9/2 and Q = −422 mb. Every atom is held where it was in our DFT code's calculation of the field gradients.", "Bi: Vzz = −10.4 along a and η = 0.49, so ²⁰⁹Bi has C_Q = 106 MHz and its highest NQR line at 17.4 MHz.", "Vzz at other sites: La1 −1.41, La2 +2.84, Mg1 +1.39, Mg2 −0.52, Mg3 −0.50.", "Spin–orbit coupling is left out, which can move the gradients at and beside Bi.", "In our tests in r²SCAN, gradients of over 10²¹ V/m² differed between the two codes by 2.5% in the median, and by 14% or more at one site in ten. At Bi, our DFT code's come from harder PAW data than its usual ones.", "The number of sites follows from the structure, which the repeat holds, so it isn't checked."]}], "notes_on_the_results": {"notes": ["By Löwdin's projections, Bi's p orbital along the axis of Vzz holds 1.28 electrons, and the two across it 1.26 each on average. These counts move charge from anions to cations, so they compare only between sites with like neighbours, and to about 0.03 electron. In our tests an imbalance of under 0.2 electron followed the gradient poorly.", "At La1, La2, Mg1, Mg2 and Mg3, a coarser mesh of k-points may change the gradient by up to a quarter, or by 0.04 × 10²¹ V/m² where it is small."]}, "run_times": {"this_property": ["Our DFT code, r²SCAN single point with electric field gradients, 2 runs (12 atoms, 800 eV cutoff): 29 s (240 k-points) and 66 s (480 k-points) on 16 vCPUs (AMD EPYC).", "Our DFT code, r²SCAN single point (12 atoms, 240 k-points): 15 s on 16 vCPUs (AMD EPYC).", "Together these used 29 vCPU-minutes."]}}